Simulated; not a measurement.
{"formula": "MgAl2O4", "space_group": "P3m1", "property": "effective masses", "method": {"name": "r²SCAN without spin–orbit coupling or phonons, as the bare bands' conductivity masses, averaged over each edge's carriers at 300 K", "program": "The DFT code and BoltzTraP2 26.3.1", "known_error": "We have no test on bands as narrow as its holes', whose masses depend strongly on the functional, and whose real carriers often hop as small polarons, while in our tests the electrons' masses of 12 semiconductors were 8% off HSE06's."}, "notes": ["A carrier's mass is the harmonic mean over directions.", "The distance to the next band is the least at one k-point, among the states within 0.1 eV of the edge.", "Values are capped at 50 mₑ. A heavier mass is only rough, and the interpolation's noise can make it far too light.", "The remaining notes are on the crystal's structure and ground state.", "The gap in r²SCAN is typically 20 to 30% too narrow, by our tests."], "structure": {"cell": {"a": 5.704, "c": 14.024}, "sites": [["Mg", "1a", 0, 0, 0], ["Mg", "1a", 0, 0, 0.2421], ["Mg", "1a", 0, 0, 0.6205], ["Mg", "1b", "1/3", "2/3", 0.2851], ["Mg", "1b", "1/3", "2/3", 0.9123], ["Mg", "1c", "2/3", "1/3", 0.5771], ["Al", "1b", "1/3", "2/3", 0.6653], ["Al", "1c", "2/3", "1/3", 0.335], ["Al", "1c", "2/3", "1/3", 0.9574], ["Al", "3d", 0.1622, 0.8378, 0.4554], ["Al", "3d", 0.4972, 0.5028, 0.1214], ["Al", "3d", 0.8309, 0.1691, 0.79], ["O", "1a", 0, 0, 0.3816], ["O", "1a", 0, 0, 0.8552], ["O", "1b", "1/3", "2/3", 0.0482], ["O", "1b", "1/3", "2/3", 0.5334], ["O", "1c", "2/3", "1/3", 0.2042], ["O", "1c", "2/3", "1/3", 0.7179], ["O", "3d", 0.1634, 0.8366, 0.7129], ["O", "3d", 0.1794, 0.8206, 0.1922], ["O", "3d", 0.4932, 0.5068, 0.3796], ["O", "3d", 0.5191, 0.4809, 0.8681], ["O", "3d", 0.813, 0.187, 0.0434], ["O", "3d", 0.847, 0.153, 0.5282]], "relaxed_in": "r²SCAN", "starting_structure": "a calculated one from the Materials Project"}, "values": {"electron_mass_mₑ": 0.42, "electron_masses_by_direction_mₑ": {"in the ab plane": 0.41, "along c": 0.45}, "electron_density_of_states_mass_mₑ": 0.42, "effective_density_of_conduction_states_at_300_K_per_cm3": 6.7e+18, "conduction_bottom_at": "Γ", "distance_to_the_next_conduction_band_eV": 1.02, "hole_mass_mₑ": 7.1, "hole_masses_by_direction_mₑ": {"in the ab plane": 4.7, "along c": "over 50"}, "hole_density_of_states_mass_mₑ": 14, "effective_density_of_valence_states_at_300_K_per_cm3": 1.3e+21, "valence_top_at": "Γ", "distance_to_the_next_valence_band_eV": 0.0}, "ground_state": {"method": "r²SCAN", "program": "dft", "energy_above_hull_meV_per_atom": 25, "magnetic_order": "none"}, "notes_on_the_results": {"notes": ["Holes, whose edge lies at Γ: 4.70 mₑ in the ab plane and 10000 along c, with a harmonic mean of 7.05. Their density-of-states mass, with all bands and valleys, is 13.8 mₑ. Two bands meet at the edge, to within 5 meV.", "The remaining notes are on the crystal's structure and ground state.", "The crystal lies 25 meV per atom above another structure of this formula, a measured one (COD 9005807) in space group Fd-3m."]}, "run_times": {"this_property": ["r²SCAN single point with band energies, 6 runs (42 atoms, 36 k-points): from 11 s (bands at 19 k-points) to 1.8 min (bands at 320 k-points) on 16 vCPUs (AMD EPYC), summing to 5.7 min.", "r²SCAN single point with band energies (42 atoms, 36 k-points, bands at 1 k-point): 19 s on 4 vCPUs (AMD EPYC).", "BoltzTraP2, band interpolation and Boltzmann transport (42 atoms, 8 bands, 396 irreducible k-points): 11 s on 4 vCPUs (AMD EPYC).", "Together these used 92 vCPU-minutes."]}}